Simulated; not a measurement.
{"series": "Capture at the levels of B_C–Ga_Si in 4H-SiC", "what_changes": "the charge", "about": "These values are gathered from the members' own records, and the series may have further members that aren't given here. A pair of members is compared in the methods that have both. The methods disagree on it if two put it in opposite orders, each by more than any stated margin, and it's otherwise too close to tell if one is within that margin. Signs are counted likewise. A percentage is null where the mean size is within the margin. Agreement between methods doesn't show that they're right.", "quantities": [{"quantity": "the level above the valence band, in eV", "methods_and_checks": ["DFT, in supercells of 120 to 224 sites, with the screened hybrid HSE06, r²SCAN with 1/ε∞ of exact exchange (DD-r²SCAN), the middle-range hybrid HISS and plain r²SCAN. Each has its own band edges and its own curves, along the line between the two charges' minima. A small v is a vacancy. HSE06's levels passed their lab check, missing 55 measured ones, mostly in Si, Ge and GaN, by 0.13 eV on average (10% of the gap), while HISS's and r²SCAN's failed it. HSE06's differences within a host missed by 0.14 eV, nearly their own mean size, its only three in oxides were about 0.4 eV too shallow, and no gate oxide or silicon nitride was checked."], "members": [{"member": "(0/-1)", "note": "It lies on the hexagonal site of Si and the quasi-cubic site of C.", "HSE06": 1.03, "DD-r²SCAN": 1.07, "HISS": 1.27, "r²SCAN": 0.65}, {"member": "(-1/-2)", "note": "It lies on the hexagonal site of Si and the quasi-cubic site of C. Its own record has further notes.", "HSE06": 1.86, "DD-r²SCAN": 2.03, "HISS": 2.19, "r²SCAN": 1.52}], "agreement": {"margin": 0.03, "all methods": {"on_each_member's_sign": {"disagree": 0}, "on_each_pair's_order": {"disagree": 0}}, "DD-r²SCAN against HSE06": {"on_each_member's_sign": {"disagree": 0}, "on_each_pair's_order": {"disagree": 0}, "mean_difference": 0.105, "mean_absolute_difference_as_percent_of_the_mean_size": 7.3, "mean_absolute_difference_in_changes_between_members_as_percent_of_their_mean_size": 15.7}, "HISS against HSE06": {"on_each_member's_sign": {"disagree": 0}, "on_each_pair's_order": {"disagree": 0}, "mean_difference": 0.285, "mean_absolute_difference_as_percent_of_the_mean_size": 19.7, "mean_absolute_difference_in_changes_between_members_as_percent_of_their_mean_size": 10.8}, "r²SCAN against HSE06": {"on_each_member's_sign": {"disagree": 0}, "on_each_pair's_order": {"disagree": 0}, "mean_difference": -0.36, "mean_absolute_difference_as_percent_of_the_mean_size": 24.9, "mean_absolute_difference_in_changes_between_members_as_percent_of_their_mean_size": 4.8}}}, {"quantity": "the mean of the two charges' relaxation energies, in eV", "methods_and_checks": ["DFT, in supercells of 120 to 224 sites, with the screened hybrid HSE06, r²SCAN with 1/ε∞ of exact exchange (DD-r²SCAN), the middle-range hybrid HISS and plain r²SCAN. Each has its own band edges and its own curves, along the line between the two charges' minima. A small v is a vacancy. These missed their lab check: 20 in HSE06, mostly in GaN, were too large by 0.17 eV on average (53% of their mean), as an offset and not a factor, though changes within a host were good to 28%."], "members": [{"member": "(0/-1)", "note": "It lies on the hexagonal site of Si and the quasi-cubic site of C.", "HISS": 0.59, "r²SCAN": 0.35}, {"member": "(-1/-2)", "note": "It lies on the hexagonal site of Si and the quasi-cubic site of C. Its own record has further notes.", "HSE06": 0.43, "HISS": 0.49, "r²SCAN": 0.4}]}, {"quantity": "the classical barrier to capturing an electron, in eV, where the level is in the gap and the curves give one under 2.5", "methods_and_checks": ["DFT, in supercells of 120 to 224 sites, with the screened hybrid HSE06, r²SCAN with 1/ε∞ of exact exchange (DD-r²SCAN), the middle-range hybrid HISS and plain r²SCAN. Each has its own band edges and its own curves, along the line between the two charges' minima. A small v is a vacancy. These missed their lab check: half of 16 in HSE06 were 0.12 to 2.3 eV where the measured activation energy is under 0.09, so a high one doesn't show that the real capture is slow."], "members": [{"member": "(0/-1)", "note": "It lies on the hexagonal site of Si and the quasi-cubic site of C."}, {"member": "(-1/-2)", "note": "It lies on the hexagonal site of Si and the quasi-cubic site of C. Its own record has further notes."}]}, {"quantity": "the classical barrier to capturing a hole, in eV, where the level is in the gap and the curves give one under 2.5", "methods_and_checks": ["DFT, in supercells of 120 to 224 sites, with the screened hybrid HSE06, r²SCAN with 1/ε∞ of exact exchange (DD-r²SCAN), the middle-range hybrid HISS and plain r²SCAN. Each has its own band edges and its own curves, along the line between the two charges' minima. A small v is a vacancy. These missed their lab check: half of 16 in HSE06 were 0.12 to 2.3 eV where the measured activation energy is under 0.09, so a high one doesn't show that the real capture is slow."], "members": [{"member": "(0/-1)", "note": "It lies on the hexagonal site of Si and the quasi-cubic site of C."}, {"member": "(-1/-2)", "note": "It lies on the hexagonal site of Si and the quasi-cubic site of C. Its own record has further notes. HSE06's, DD-r²SCAN's, HISS's and r²SCAN's rest on an extended curve."}]}]}